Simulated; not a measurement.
{"formula": "CuHg(SeO3)2", "space_group": "P2_1/c", "property": "magnetic ground state among collinear orders", "method": {"name": "r²SCAN", "program": "dft", "known_error": "On insulators without a U in our tests, it told rightly whether a magnet has a net moment or is an antiferromagnet in 124 of 135, missed measured ordered moments by 0.4 μB on average, and gave an order to 9 of 22 that really have none. Its competing phases and elements may have used any of our builds. Put on one zero, their energies agreed within 0.13 meV per atom in nine of ten, but about one magnetic run in fifty ended in another state."}, "notes": ["The moments are spins alone, and a site's is that within a sphere whose radius is about 0.4 of its atom's shortest bond.", "A label such as O1 counts that element's sites, in the structure's order.", "The values with spin–orbit coupling rest on a further run, with no atom moved and the spins started along c. All the others leave it out."], "caution": "Some of these results are doubtful; see the notes after them.", "values": {"magnetic_order": "antiferromagnetic", "kind_of_order_is_decided_in_this_method": true, "net_moment_μB_per_formula_unit": 0.0, "site_moments_μB": {"Cu": [0.68, -0.68], "O1": [0.07, -0.07], "O3": [0.07, -0.07], "O4": [0.05, -0.05], "O5": [0.07, -0.07]}, "with_spin_orbit": {"sizes_of_spin_moments_μB": {"Cu": 0.67}}, "without_it_on_the_same_k_points": {"sizes_of_spin_moments_μB": {"Cu": 0.68}}, "list_of_orders": [{"order": "the ground state's order (spins opposed in none of the Cu–Cu pairs at 3.33 Å, all at 5.09 Å and none at 5.11 Å)", "energy_meV_per_magnetic_atom": -1.8}, {"order": "spins opposed in all of the Cu–Cu pairs at 3.33 Å, all at 5.09 Å and none at 5.11 Å", "energy_meV_per_magnetic_atom": -0.7}, {"order": "spins opposed in none of the Cu–Cu pairs at 3.33 Å, all at 5.09 Å and half at 5.11 Å", "energy_meV_per_magnetic_atom": -0.1}, {"order": "parallel spins", "energy_meV_per_magnetic_atom": 0}]}, "structure": {"cell": {"a": 7.568, "b": 10.494, "c": 7.494, "beta": 94.72}, "sites": [["Cu", "4e", 0.1837, 0.0845, 0.4796], ["Hg", "4e", 0.2402, 0.0576, 0.0111], ["Se", "4e", 0.0673, 0.7188, 0.7452], ["Se", "4e", 0.4487, 0.6051, 0.1876], ["O", "4e", 0.0376, 0.6215, 0.922], ["O", "4e", 0.0458, 0.6132, 0.5692], ["O", "4e", 0.1356, 0.2087, 0.285], ["O", "4e", 0.2895, 0.0111, 0.7033], ["O", "4e", 0.367, 0.014, 0.3427], ["O", "4e", 0.4916, 0.6358, 0.4102]], "relaxed_in": "r²SCAN", "starting_structure": "a measured one from the Crystallography Open Database"}, "ground_state": {"method": "r²SCAN", "program": "dft", "energy_above_hull_meV_per_atom": 0}, "notes_on_the_results": {"notes": ["By their coarse meshes of k-points, the list's energies can be several meV off.", "Spins are parallel out to 3.33 Å, and opposed in all of the Cu–Cu pairs at 5.09 Å and in none at 5.11 Å. The spins form (100) layers 2.8 to 4.8 Å apart, two up and two down.", "This is the lowest state found from 14 collinear starts. The list's distances and energies, per Cu, are from rougher runs with fewer k-points, on the structure relaxed from parallel spins. With the full k-points, and relaxed only where that promised a gain, this state lies 1.9 meV per Cu below parallel spins. Relaxing this order promised next to no gain, so its structure is the one to which the parallel start relaxed. The list leaves out further states, from +0.3 up.", "Without a U, the gap in r²SCAN of a compound with moments on an open d shell can be several times too narrow."]}}